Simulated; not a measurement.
{"title": "First ligand exchange, on α-cristobalite SiO₂(101) with 4.9 single silanols per nm²: Hf(MeCp)₂Me(OMe) binds at O–H and loses MeCp as MeCpH", "sort": "first ligand exchange", "process": "Steps of this sort occur in a precursor's half-cycle of atomic layer deposition. These molecules and this surface are one of many combinations that were calculated for comparison, and need not be a working process.", "equation": "O–H* + Hf(MeCp)₂Me(OMe) → O–Hf(MeCp)Me(OMe)* + MeCpH", "notation": "A star marks what is bound to the surface. MeCp is methylcyclopentadienyl, Me is methyl and OMe is methoxo.", "surface": "α-cristobalite SiO₂(101) with 4.9 single silanols per nm²", "molecules": ["Hf(MeCp)₂Me(OMe), methoxo(methyl)bis(methylcyclopentadienyl)hafnium", "MeCpH, 1-methylcyclopentadiene"], "series": [{"series": "on several surfaces: Hf(MeCp)₂Me(OMe) binds at X–H and loses MeCp as MeCpH", "what_changes": "the surface", "here": "α-cristobalite SiO₂(101) with 4.9 single silanols per nm²"}, {"series": "on α-cristobalite SiO₂(101) with 4.9 single silanols per nm²: M(MeCp)₂Me(OMe) binds at O–H and loses MeCp as MeCpH", "what_changes": "the central atom M", "here": "Hf"}, {"series": "on α-cristobalite SiO₂(101) with 4.9 single silanols per nm²: Hf(MeCp)₂Me(OMe) binds at O–H and loses L as HL", "what_changes": "which ligand L reacts", "here": "MeCp"}], "method": {"slab": "The slab was cut from the bulk crystal, with two sheets of tetrahedra. Its lowest layers are held at the bulk's places, and their cut bonds are capped with H. Its top was annealed with the learned potential PET-MAD-S 1.6, and r²SCAN+rVV10 then chose among several forms. The cell has r²SCAN+rVV10's own lattice constants. For this record DFT relaxed all but the 40 held atoms of the slab's 112 (Si₃₂H₁₆O₆₄), in a periodic cell of 12.86 by 12.86 Å at 99° (1.63 nm²) that is 27.5 Å high.", "dft": "Plane-wave PAW DFT in our DFT code, with a cutoff of 540 eV (around which the plane waves fade out), the Γ point alone, Gaussian smearing of 0.01 eV and a dipole correction. Each gas is one molecule in a box, at the same cutoff. Structures were converged on r²SCAN+rVV10's own forces, to 0.03 eV/Å unless a doubt says otherwise, by our optimiser, in which a learned potential only chooses the next point. Each energy is then a single point with a search for lower electronic states, magnetic ones included. The values in HSE06-D3(BJ), rev-vdW-DF2, RPBE and ωB97M-V are such single points on r²SCAN+rVV10's structures, and not those methods' own minima or saddles. RPBE has no dispersion term, so can put a state that dispersion binds, as it does a large adsorbed molecule, far too high.", "search": "Paths were searched with the potential PET-MAD (PET-MAD-S 1.6, learned from r²SCAN without spin), with D3(BJ) added. From 16 choices of reacting atoms it relaxed 222 poses with the bonds half made, tried to climb from 32 of them to saddles, and drove the bonds from 20 other starts, and found 42 paths, repeats included. The choices were of these sorts: at an OH bonded to one Si, with that group's own hydrogen; at an OH bonded to one Si, with the proton of a neighbour, an OH bonded to one Si; at an OH bonded to one Si, with that group's own hydrogen, from a start that also touches an OH bonded to one Si. A second learned potential made 183 further searches for saddles and relaxed 200 poses of the adsorbed gas. The path that is given began as the second potential's proposal. 7 of the lowest paths were then tried in DFT. Each saddle has a negative curvature in DFT, and was followed down on both sides. A lower path, or another reaction altogether, may exist. Any barrier between the gas and the path's start wasn't searched for in DFT.", "zero_point_terms": "They are harmonic, from the vibrations of 20 atoms at and around the reacting bonds, with all the others held. Each is for r²SCAN+rVV10's own states, and needn't suit a method whose value is between others. None is given for a value whose free molecule isn't wholly among those atoms.", "warnings": "The optimiser's points go through the program's interface for dynamics, which can warn of a trajectory's energy whenever the search jumps to an unrelated structure. A real change of electronic state at a given structure shows against its single point, and is then listed as a doubt."}, "known_errors": ["This sort of step missed our check against measurements. Against 4 measured apparent activation energies, of silanes with silica's OH and of water with Al–CH₃, with zero-point terms added, r²SCAN+rVV10 was off by 0.27 eV on average (31% of their mean size), and too low in 2. On the same structures the error was 0.26 eV (30%) in HSE06-D3(BJ), 0.28 eV (33%) in rev-vdW-DF2, 0.48 eV (56%) in RPBE. Of 5 differences over 0.3 eV between those cases, r²SCAN+rVV10 had the right sign in 3, and was off by 0.45 eV (55%) on average. One reference was measured in supercritical CO₂, and one is our slope through two measured rates. No barrier of a metal precursor, or on a nitride, was checked. As a rough test of energies, one molecule's ligand exchanges in r²SCAN+rVV10 released this share of a whole cycle's measured heat, which includes the film's condensation: 72% for Al₂O₃.", "In 97 random steps of this kind, searched with one potential, a second search with twice the tries found a path more than 0.1 eV lower, or one with no barrier, in 16, where barriers averaged 0.9 eV. Three slower ones hadn't ended, and neither search can find a mechanism that wasn't among its routes.", "On our structures, mostly of non-metals, VASP's single points repeated 133 of r²SCAN+rVV10's barriers to 0.008 eV on average (1% of their mean size), and 159 reaction energies to 0.012 eV (1%). A finer k-mesh moved such values by under 0.01 eV on average (under 1%), and by 0.17 eV at most.", "Energies are electronic ones, extrapolated to no smearing, with no zero-point, thermal or entropy terms and no spin–orbit coupling. They hold for this slab and coverage, and the slab's size wasn't varied for this case."], "reacting_bonds": {"site_and_mechanism": "at an OH bonded to one Si, with that group's own hydrogen, from a start that also touches an OH bonded to one Si (as the search began, since a pair that it drew together doesn't meet on the path)", "bonds_to_form": ["H109–C114", "Hf113–O105"], "bonds_to_break": ["O105–H109"], "pairs_that_the_search_drew_together": ["Hf113–O98"], "bonds_free_to_break_or_stay": ["Hf113–C114", "Hf113–C115", "Hf113–C117", "Hf113–C118", "Hf113–C119"]}, "outcome": "Two saddles were found on the path.", "values": [{"quantity": "barrier", "definition": "The energy of saddle 1 less that of the adsorbed complex. It's the path's largest rise from a minimum to a later saddle. The path itself starts 0.40 eV above the latter, and no barrier between those two was calculated. In RPBE and ωB97M-V, another of the path's saddles or minima gives a larger value, which is the one given.", "eV": {"r²SCAN+rVV10": 1.22, "HSE06-D3(BJ)": 1.25, "rev-vdW-DF2": 1.22, "RPBE": 1.44, "ωB97M-V": 1.32}, "agreement": "The slab's 4 methods with dispersion span 0.10 eV, or 8% of r²SCAN+rVV10's value.", "zero_point_term_to_add_eV": {"r²SCAN+rVV10": -0.05}}, {"quantity": "saddle's energy from the gas", "definition": "The energy of saddle 1 less that of the reactants apart. It's negative where the saddle lies below the gas's level. In RPBE and ωB97M-V, another of the path's saddles or minima gives a larger value, which is the one given.", "eV": {"r²SCAN+rVV10": 0.02, "HSE06-D3(BJ)": -0.04, "rev-vdW-DF2": 0.18, "RPBE": 1.71, "ωB97M-V": 0.08}, "agreement": "The slab's 4 methods with dispersion disagree on the sign, and span 0.22 eV."}, {"quantity": "reverse barrier", "definition": "The energy of saddle 1 less that of the path's end. It's the largest such rise on the way back from the path's end. In RPBE and ωB97M-V, another of the path's saddles or minima gives a larger value, which is the one given.", "eV": {"r²SCAN+rVV10": 0.83, "HSE06-D3(BJ)": 0.84, "rev-vdW-DF2": 0.81, "RPBE": 0.96, "ωB97M-V": 0.95}, "agreement": "The slab's 4 methods with dispersion span 0.14 eV, or 17% of r²SCAN+rVV10's value.", "zero_point_term_to_add_eV": {"r²SCAN+rVV10": -0.03}}, {"quantity": "largest rise", "definition": "Each method's own largest rise from one state to a later one, between the reactants and the products, among the states that it calculated. In r²SCAN+rVV10 it's from the adsorbed complex to saddle 1.", "eV": {"r²SCAN+rVV10": 1.22, "HSE06-D3(BJ)": 1.25, "rev-vdW-DF2": 1.22, "RPBE": 1.71, "ωB97M-V": 1.32}, "agreement": "The slab's 4 methods with dispersion span 0.10 eV, or 8% of r²SCAN+rVV10's value.", "zero_point_term_to_add_eV": {"r²SCAN+rVV10": -0.05}}, {"quantity": "adsorption energy", "definition": "The energy of the adsorbed complex less that of the reactants apart. It's negative where the gas binds, before it reacts. Only places near the reacting sites were searched.", "eV": {"r²SCAN+rVV10": -1.2, "HSE06-D3(BJ)": -1.28, "rev-vdW-DF2": -1.04, "RPBE": 0.27, "ωB97M-V": -1.25}, "agreement": "The slab's 4 methods with dispersion agree on the sign, and span 0.24 eV, or 20% of r²SCAN+rVV10's value. RPBE, without dispersion, has the opposite sign to r²SCAN+rVV10."}, {"quantity": "reaction energy", "definition": "The energy of the products apart less that of the reactants apart. It's negative where the step releases energy. The surface after was relaxed from this path's end, and may not be in its lowest form.", "eV": {"r²SCAN+rVV10": -0.6, "HSE06-D3(BJ)": -0.74, "rev-vdW-DF2": -0.57, "RPBE": -0.46, "ωB97M-V": -0.58}, "agreement": "The slab's 4 methods with dispersion agree on the sign, and span 0.17 eV, or 28% of r²SCAN+rVV10's value. RPBE, without dispersion, has the same sign as r²SCAN+rVV10."}, {"quantity": "reaction energy to the lowest product found", "definition": "The same equation's energy, to the lowest product of a separate search over sites and conformers, which a learned potential proposed and DFT relaxed. No path to that product was calculated. This case's series take this value. Its route or site, before it relaxed: at an OH bonded to one Si, with that group's own hydrogen, from a start that also touches an OH bonded to one Si. In it O98 is bonded to Si74 and Hf113; O105 is bonded to H109 and Si81; Hf113 is bonded to O145, O98, C140, C132, C127, C131, C130 and C128.", "eV": {"r²SCAN+rVV10": -0.92, "HSE06-D3(BJ)": -1.05, "rev-vdW-DF2": -0.91, "RPBE": -0.7, "ωB97M-V": -0.92}, "agreement": "The slab's 4 methods with dispersion agree on the sign, and span 0.14 eV, or 15% of r²SCAN+rVV10's value. RPBE, without dispersion, has the same sign as r²SCAN+rVV10."}, {"quantity": "reaction energy before anything leaves", "definition": "The energy of the path's end less that of the reactants apart.", "eV": {"r²SCAN+rVV10": -0.81, "HSE06-D3(BJ)": -0.88, "rev-vdW-DF2": -0.63, "RPBE": 0.74, "ωB97M-V": -0.88}, "agreement": "The slab's 4 methods with dispersion agree on the sign, and span 0.25 eV, or 31% of r²SCAN+rVV10's value. RPBE, without dispersion, has the opposite sign to r²SCAN+rVV10."}, {"quantity": "desorption energy of what leaves", "definition": "The energy of the products apart less that of the path's end. It includes the surface's relaxation afterwards, and no barrier to it was searched for.", "eV": {"r²SCAN+rVV10": 0.21, "HSE06-D3(BJ)": 0.14, "rev-vdW-DF2": 0.06, "RPBE": -1.2, "ωB97M-V": 0.29}, "agreement": "The slab's 4 methods with dispersion agree on the sign, and span 0.23 eV, or 110% of r²SCAN+rVV10's value. RPBE, without dispersion, has the opposite sign to r²SCAN+rVV10.", "zero_point_term_to_add_eV": {"r²SCAN+rVV10": -0.05}}], "rate_constants": {"about": "log₁₀ of rates in s⁻¹ over one saddle at one site, by harmonic transition-state theory. Each takes its method's energies, and r²SCAN+rVV10's quantum vibrations of the atoms that the zero-point terms cover, with those under 50 cm⁻¹ raised to that. The spread is that of the methods with dispersion. It isn't the whole error, since tunnelling, other paths, anharmonic motion and the other atoms' entropy are left out. None is given where a barrier is too low for the theory, or from a molecule that the method binds by under 3kT. They haven't been checked against measurements, and aren't rates of growth or etching.", "tables": [{"of": "From the adsorbed complex over saddle 1. The molecule can desorb instead, so this doesn't rank gases by how readily they react. In RPBE another saddle or minimum gives a larger rise, so there the step is probably slower.", "rates": [{"celsius": 100, "log10_per_second": {"r²SCAN+rVV10": -3.1, "HSE06-D3(BJ)": -3.4, "rev-vdW-DF2": -3.1, "RPBE": null, "ωB97M-V": -4.2}, "spread_in_decades": 1.1}, {"celsius": 200, "log10_per_second": {"r²SCAN+rVV10": 0.3, "HSE06-D3(BJ)": 0.0, "rev-vdW-DF2": 0.2, "RPBE": null, "ωB97M-V": -0.6}, "spread_in_decades": 0.9}, {"celsius": 300, "log10_per_second": {"r²SCAN+rVV10": 2.4, "HSE06-D3(BJ)": 2.2, "rev-vdW-DF2": 2.4, "RPBE": null, "ωB97M-V": 1.7}, "spread_in_decades": 0.7}, {"celsius": 400, "log10_per_second": {"r²SCAN+rVV10": 3.9, "HSE06-D3(BJ)": 3.7, "rev-vdW-DF2": 3.9, "RPBE": null, "ωB97M-V": 3.3}, "spread_in_decades": 0.6}]}, {"of": "Backwards from the path's end over saddle 1. The molecule can desorb instead, so this doesn't rank gases by how readily they react. In RPBE another saddle or minimum gives a larger rise, so there the step is probably slower.", "rates": [{"celsius": 100, "log10_per_second": {"r²SCAN+rVV10": 1.5, "HSE06-D3(BJ)": null, "rev-vdW-DF2": null, "RPBE": null, "ωB97M-V": 0.2}}, {"celsius": 200, "log10_per_second": {"r²SCAN+rVV10": 3.8, "HSE06-D3(BJ)": null, "rev-vdW-DF2": null, "RPBE": null, "ωB97M-V": 2.7}}, {"celsius": 300, "log10_per_second": {"r²SCAN+rVV10": 5.3, "HSE06-D3(BJ)": null, "rev-vdW-DF2": null, "RPBE": null, "ωB97M-V": 4.4}}, {"celsius": 400, "log10_per_second": {"r²SCAN+rVV10": null, "HSE06-D3(BJ)": null, "rev-vdW-DF2": null, "RPBE": null, "ωB97M-V": 5.6}}]}]}, "states": {"about": "All of these are r²SCAN+rVV10's, unless a key names another method. An atom's number is its place in the cell, and a bonded neighbour is any atom within about 1.3 times the sum of the covalent radii, which at a saddle can be a mere contact. Energies count from the surface before the step, with any arriving gas far away. An imaginary wavenumber is from DFT's curvature along a direction that the optimiser's model gave, so its size is a lower limit. Stiff vibrations are the harmonic ones above 1300 cm⁻¹, of the atoms around the reacting bonds alone. A slab's gap and edges are those of the whole thin slab at its k-points, surface states and underside included, so they aren't the material's own. Where a molecule has no bound empty level, its LUMO is a state of its box. The dipole is the whole cell's, and is positive where its positive end is on top.", "in_order": [{"state": "the surface before the step", "is": "a minimum", "lengths_Å": {"O105–H109": 0.96}, "stiff_vibrations_per_cm": [3731, 3802], "bonded_neighbours_Å": {"O98": "H102 0.97, Si74 1.63", "O105": "H109 0.96, Si81 1.63", "H109": "O105 0.96"}, "bader_charges_e": {"O98": -1.46, "O105": -1.45, "H109": 0.62}, "gap_eV": {"r²SCAN+rVV10": 6.72, "HSE06-D3(BJ)": 7.77}, "band_edges_from_the_vacuum_eV": {"r²SCAN+rVV10": {"highest_filled": -8.31, "lowest_empty": -1.59}, "HSE06-D3(BJ)": {"highest_filled": -9.17, "lowest_empty": -1.4}}, "dipole_e_Å": -0.08}, {"state": "the arriving gas", "is": "a molecule of HfC₁₄H₂₀O", "lengths_Å": {"Hf113–C114": 2.5, "Hf113–C115": 2.55, "Hf113–C117": 2.54, "Hf113–C118": 2.54, "Hf113–C119": 2.53}, "bonded_neighbours_Å": {"Hf113": "O145 1.93, 11 C at 2.26 to 2.56", "C114": "H120 1.08, C115 1.42, C119 1.42, Hf113 2.50", "C115": "C117 1.41, C114 1.42, C116 1.49, Hf113 2.55", "C117": "H124 1.08, C115 1.41, C118 1.42, Hf113 2.54", "C118": "H125 1.08, C119 1.41, C117 1.42, Hf113 2.54", "C119": "H126 1.08, C118 1.41, C114 1.42, Hf113 2.53"}, "bader_charges_e": {"Hf113": 2.27, "C114": -0.19, "C115": -0.1, "C117": -0.15, "C118": -0.14, "C119": -0.16}, "homo_lumo_gap_eV": {"r²SCAN+rVV10": 4.43, "HSE06-D3(BJ)": 5.23}}, {"state": "the adsorbed complex", "is": "a minimum off the path, the lowest that was found with the gas whole, which may lie at another site", "energy_eV": -1.2, "lengths_Å": {"Hf113–C114": 2.5, "Hf113–C115": 2.55, "Hf113–C117": 2.54, "Hf113–C118": 2.51, "Hf113–C119": 2.49, "O145–H103": 1.63, "C119–H110": 2.25}, "bonded_neighbours_Å": {"H103": "O99 1.00", "H110": "O106 0.97", "Hf113": "O145 2.01, 11 C at 2.25 to 2.55", "C114": "H120 1.08, C115 1.42, C119 1.42, Hf113 2.50", "C115": "C114 1.42, C117 1.42, C116 1.49, Hf113 2.55", "C117": "H124 1.08, C118 1.41, C115 1.42, Hf113 2.54", "C118": "H125 1.08, C117 1.41, C119 1.42, Hf113 2.51", "C119": "H126 1.08, C118 1.42, C114 1.42, Hf113 2.49", "O145": "C144 1.42, Hf113 2.01"}, "bader_charges_e": {"H103": 0.66, "H110": 0.63, "Hf113": 2.26, "C114": -0.19, "C115": -0.12, "C117": -0.14, "C118": -0.18, "C119": -0.22, "O145": -1.22, "sum over the atoms from the gas": 0.07}, "gap_eV": {"r²SCAN+rVV10": 4.29, "HSE06-D3(BJ)": 5.11}, "dipole_e_Å": 0.24}, {"state": "the path's start", "is": "a minimum", "energy_eV": -0.8, "lengths_Å": {"H109–C114": 3.01, "Hf113–O105": 3.39, "O105–H109": 0.97, "Hf113–O98": 4.1, "Hf113–C114": 2.53, "Hf113–C115": 2.61, "Hf113–C117": 2.55, "Hf113–C118": 2.5, "Hf113–C119": 2.46}}, {"state": "saddle 1", "is": "a saddle", "energy_eV": 0.02, "lengths_Å": {"H109–C114": 1.82, "Hf113–O105": 2.46, "O105–H109": 0.99, "Hf113–O98": 4.42, "Hf113–C114": 3.31, "Hf113–C115": 2.88, "Hf113–C117": 2.49, "Hf113–C118": 2.72, "Hf113–C119": 3.22}, "angles_deg": {"O105–H109–C114": 158, "Hf113–C114–H109": 54, "H109–O105–Hf113": 93, "C114–Hf113–O105": 55, "C115–Hf113–O105": 76, "C117–Hf113–O105": 98, "C118–Hf113–O105": 86, "C119–Hf113–O105": 60}, "imaginary_wavenumber_per_cm": 56, "bonded_neighbours_Å": {"O98": "H102 0.99, Si74 1.61", "O105": "H109 0.99, Si81 1.64, Hf113 2.46", "H109": "O105 0.99", "Hf113": "O145 2.01, O105 2.46, 8 C at 2.24 to 2.72", "C114": "H120 1.08, C115 1.41, C119 1.42", "C115": "C114 1.41, C117 1.42, C116 1.50", "C117": "H124 1.08, C115 1.42, C118 1.42, Hf113 2.49", "C118": "H125 1.08, C119 1.40, C117 1.42, Hf113 2.72", "C119": "H126 1.08, C118 1.40, C114 1.42"}, "bader_charges_e": {"O98": -1.51, "O105": -1.49, "H109": 0.6, "Hf113": 2.35, "C114": -0.2, "C115": -0.1, "C117": -0.23, "C118": -0.16, "C119": -0.11}, "gap_eV": {"r²SCAN+rVV10": 3.36, "HSE06-D3(BJ)": 4.14}, "dipole_e_Å": 0.16}, {"state": "intermediate 1", "is": "a minimum", "energy_eV": -0.17, "lengths_Å": {"H109–C114": 1.78, "Hf113–O105": 2.3, "O105–H109": 1.02, "Hf113–O98": 4.39, "Hf113–C114": 3.85, "Hf113–C115": 3.1, "Hf113–C117": 2.46, "Hf113–C118": 3.14, "Hf113–C119": 3.88}}, {"state": "saddle 2", "is": "a saddle", "energy_eV": -0.05, "lengths_Å": {"H109–C114": 1.4, "Hf113–O105": 2.17, "O105–H109": 1.23, "Hf113–O98": 4.33, "Hf113–C114": 3.72, "Hf113–C115": 3.08, "Hf113–C117": 2.63, "Hf113–C118": 3.25, "Hf113–C119": 3.86}, "angles_deg": {"O105–H109–C114": 169, "Hf113–C114–H109": 40, "H109–O105–Hf113": 106, "C114–Hf113–O105": 44, "C115–Hf113–O105": 62, "C117–Hf113–O105": 80, "C118–Hf113–O105": 70, "C119–Hf113–O105": 50}, "imaginary_wavenumber_per_cm": 886, "bonded_neighbours_Å": {"O98": "H102 0.98, Si74 1.60", "O105": "H109 1.23, Si81 1.64, Hf113 2.17", "H109": "O105 1.23, C114 1.40", "Hf113": "O145 2.01, O105 2.17, C140 2.25, C132 2.44, C127 2.46, C131 2.49, C130 2.53, C128 2.55, C117 2.63", "C114": "H120 1.08, H109 1.40, C115 1.43, C119 1.45", "C115": "C117 1.41, C114 1.43, C116 1.49", "C117": "H124 1.08, C115 1.41, C118 1.44, Hf113 2.63", "C118": "H125 1.08, C119 1.37, C117 1.44", "C119": "H126 1.08, C118 1.37, C114 1.45"}, "bader_charges_e": {"O98": -1.5, "O105": -1.49, "H109": 0.47, "Hf113": 2.39, "C114": -0.24, "C115": -0.07, "C117": -0.25, "C118": -0.07, "C119": -0.08}, "gap_eV": {"r²SCAN+rVV10": 3.35, "HSE06-D3(BJ)": 4.18}, "dipole_e_Å": 0.39}, {"state": "the path's end", "is": "a minimum", "energy_eV": -0.81, "lengths_Å": {"H109–C114": 1.09, "Hf113–O105": 2.01, "O105–H109": 2.49, "Hf113–O98": 4.19, "Hf113–C114": 4.0, "Hf113–C115": 3.35, "Hf113–C117": 3.16, "Hf113–C118": 3.72, "Hf113–C119": 4.16}, "bonded_neighbours_Å": {"O98": "H102 0.98, Si74 1.60", "O105": "Si81 1.61, Hf113 2.01", "H109": "C114 1.09", "Hf113": "O145 2.00, O105 2.01, C140 2.24, C132 2.44, C127 2.48, C131 2.49, C130 2.55, C128 2.57", "C114": "H109 1.09, H120 1.10, C115 1.49, C119 1.49", "C115": "C117 1.36, C116 1.49, C114 1.49", "C117": "H124 1.08, C115 1.36, C118 1.46", "C118": "H125 1.08, C119 1.35, C117 1.46", "C119": "H126 1.08, C118 1.35, C114 1.49"}, "bader_charges_e": {"O98": -1.5, "O105": -1.53, "H109": 0.06, "Hf113": 2.43, "C114": 0.0, "C115": -0.05, "C117": -0.11, "C118": -0.05, "C119": -0.04}, "gap_eV": {"r²SCAN+rVV10": 3.73, "HSE06-D3(BJ)": 4.55}, "dipole_e_Å": 0.54}, {"state": "the surface after the step", "is": "a minimum", "lengths_Å": {"Hf113–O105": 1.96, "Hf113–O98": 4.1}, "stiff_vibrations_per_cm": [3545], "bonded_neighbours_Å": {"O98": "H102 0.97, Si74 1.61", "O105": "Si81 1.61, Hf113 1.96", "Hf113": "O105 1.96, O145 1.98, C140 2.20, C132 2.46, C131 2.48, C127 2.49, C130 2.50, C128 2.53"}, "bader_charges_e": {"O98": -1.5, "O105": -1.51, "Hf113": 2.41}, "gap_eV": {"r²SCAN+rVV10": 4.78, "HSE06-D3(BJ)": 5.65}, "band_edges_from_the_vacuum_eV": {"r²SCAN+rVV10": {"highest_filled": -6.14, "lowest_empty": -1.36}, "HSE06-D3(BJ)": {"highest_filled": -6.64, "lowest_empty": -1.0}}, "dipole_e_Å": 0.65}, {"state": "the leaving gas", "is": "a molecule of C₆H₈", "lengths_Å": {"H109–C114": 1.1}, "bonded_neighbours_Å": {"H109": "C114 1.10", "C114": "H120 1.10, H109 1.10, C119 1.50, C115 1.50", "C115": "C117 1.35, C116 1.49, C114 1.50", "C117": "H124 1.08, C115 1.35, C118 1.46", "C118": "H125 1.08, C119 1.35, C117 1.46", "C119": "H126 1.08, C118 1.35, C114 1.50"}, "bader_charges_e": {"H109": 0.02, "C114": 0.01, "C115": -0.03, "C117": -0.04, "C118": -0.04, "C119": -0.05}, "homo_lumo_gap_eV": {"r²SCAN+rVV10": 3.97, "HSE06-D3(BJ)": 4.78}}]}, "structures": {"about": "Positions in Å of the reacting groups and the atoms that hold them, with the vacuum along +z. The slab is periodic in its plane, so two bonded atoms may be printed a cell apart. The minima and saddles are r²SCAN+rVV10's.", "the path's start": "Si74 1.26 10.56 12.37; Si81 5.15 12.23 12.76; O98 1.36 11.18 13.86; H102 1.91 10.76 14.57; O105 5.04 11.54 14.23; H109 4.45 10.78 14.33; Hf113 3.61 11.24 17.29; C114 5.73 9.90 16.91; C115 5.22 9.36 18.12; C116 4.89 7.94 18.39; C117 5.23 10.42 19.08; C118 5.78 11.57 18.47; C119 6.07 11.26 17.12; H120 5.82 9.36 15.98; H121 3.87 7.80 18.77; H122 5.56 7.53 19.15; H123 5.00 7.32 17.50; H124 4.90 10.33 20.10; H125 5.94 12.52 18.95; H126 6.48 11.92 16.38; C127 1.77 12.84 16.65; C128 2.07 13.20 17.98; C129 1.13 13.23 19.13; C130 3.41 13.67 17.99; C131 3.92 13.62 16.67; C132 2.90 13.12 15.84; H133 0.84 12.41 16.30; H134 1.65 13.15 20.08; H135 0.39 12.43 19.07; H136 0.58 14.18 19.13; H137 3.94 14.02 18.87; H138 4.91 13.92 16.35; H139 3.00 12.90 14.78; C140 2.21 10.30 18.75; H141 1.19 10.40 18.36; H142 2.42 9.24 18.86; H143 2.20 10.73 19.76; C144 2.56 8.74 15.79; O145 2.89 10.12 15.77; H146 3.38 8.14 16.18; H147 2.30 8.41 14.79; H148 1.69 8.57 16.44", "saddle 1": "Si74 1.32 10.57 12.37; Si81 5.10 12.25 12.77; O98 1.42 11.36 13.77; H102 2.15 11.38 14.43; O105 4.82 11.67 14.28; H109 5.46 10.97 14.57; Hf113 4.63 12.59 16.55; C114 6.50 9.99 15.71; C115 5.83 10.00 16.95; C116 4.87 8.96 17.43; C117 6.31 11.12 17.68; C118 7.23 11.83 16.85; C119 7.35 11.13 15.64; H120 6.36 9.24 14.94; H121 4.92 8.84 18.52; H122 5.08 7.99 16.97; H123 3.83 9.21 17.18; H124 6.14 11.30 18.73; H125 7.81 12.69 17.15; H126 7.95 11.44 14.79; C127 3.68 14.89 16.26; C128 4.39 14.97 17.48; C129 3.84 15.39 18.79; C130 5.76 14.75 17.17; C131 5.90 14.59 15.78; C132 4.61 14.67 15.21; H133 2.61 15.01 16.13; H134 4.36 14.94 19.63; H135 2.78 15.15 18.88; H136 3.94 16.48 18.89; H137 6.56 14.73 17.90; H138 6.82 14.40 15.24; H139 4.36 14.60 14.16; C140 3.86 12.34 18.64; H141 2.92 12.87 18.84; H142 3.67 11.27 18.79; H143 4.56 12.65 19.43; C144 1.58 12.01 16.69; O145 2.82 11.89 16.01; H146 1.58 11.42 17.61; H147 0.77 11.65 16.05; H148 1.37 13.06 16.96", "saddle 2": "Si74 1.32 10.49 12.37; Si81 5.16 12.31 12.87; O98 1.26 11.01 13.89; H102 1.91 11.56 14.35; O105 4.89 11.87 14.43; H109 5.64 10.97 14.79; Hf113 4.34 12.98 16.22; C114 6.56 10.11 15.40; C115 5.80 10.29 16.60; C116 4.68 9.40 17.03; C117 6.26 11.48 17.20; C118 7.41 11.94 16.46; C119 7.61 11.10 15.39; H120 6.50 9.21 14.80; H121 4.51 9.46 18.10; H122 4.89 8.37 16.76; H123 3.73 9.66 16.54; H124 6.01 11.80 18.20; H125 8.00 12.81 16.70; H126 8.34 11.25 14.61; C127 3.83 15.39 16.12; C128 4.47 15.25 17.37; C129 3.89 15.60 18.70; C130 5.80 14.84 17.12; C131 6.00 14.77 15.72; C132 4.77 15.10 15.10; H133 2.80 15.69 15.96; H134 4.29 14.98 19.50; H135 2.80 15.49 18.71; H136 4.11 16.64 18.94; H137 6.54 14.61 17.88; H138 6.90 14.47 15.21; H139 4.59 15.13 14.03; C140 3.62 12.50 18.29; H141 2.73 13.08 18.53; H142 3.32 11.44 18.32; H143 4.32 12.66 19.11; C144 1.22 12.69 16.38; O145 2.44 12.70 15.63; H146 1.23 11.89 17.12; H147 0.38 12.53 15.69; H148 1.07 13.65 16.89", "the path's end": "Si74 1.28 10.51 12.36; Si81 5.14 12.28 12.92; O98 1.17 11.01 13.89; H102 1.77 11.61 14.36; O105 4.82 11.88 14.45; H109 6.46 10.03 14.70; Hf113 4.20 12.91 16.06; C114 7.11 10.21 15.56; C115 6.37 10.48 16.82; C116 5.47 9.46 17.43; C117 6.81 11.67 17.32; C118 7.84 12.22 16.44; C119 8.01 11.39 15.39; H120 7.68 9.28 15.66; H121 5.12 9.75 18.41; H122 6.00 8.51 17.51; H123 4.60 9.27 16.80; H124 6.54 12.08 18.28; H125 8.36 13.15 16.60; H126 8.68 11.55 14.55; C127 3.69 15.34 16.21; C128 4.31 15.07 17.45; C129 3.71 15.26 18.80; C130 5.65 14.69 17.17; C131 5.86 14.74 15.78; C132 4.64 15.13 15.17; H133 2.67 15.65 16.06; H134 4.11 14.54 19.52; H135 2.63 15.15 18.78; H136 3.93 16.26 19.18; H137 6.38 14.41 17.92; H138 6.76 14.48 15.25; H139 4.47 15.25 14.11; C140 3.64 12.06 18.06; H141 2.82 12.67 18.45; H142 3.24 11.05 17.93; H143 4.40 12.01 18.84; C144 1.08 12.76 16.36; O145 2.27 12.76 15.57; H146 1.11 11.94 17.08; H147 0.22 12.63 15.71; H148 0.98 13.71 16.90"}, "run_times": ["search for the step's paths with the learned potential PET-MAD and D3(BJ) (148 atoms): 8,247 s on 16 vCPUs (AMD EPYC).", "first guesses at the step's saddles with the learned potential PET-MAD and D3(BJ) (148 atoms): 487 s on 16 vCPUs (Intel Xeon).", "searches for saddles and their ends with a learned potential, and not DFT, 3 runs (148 atoms): 57 to 260 s each on one shared H100.", "turning groups about their bonds, with no energies: 3 s on 4 vCPUs (Intel Xeon).", "relaxations with a learned potential, and not DFT, 2 runs (134 to 148 atoms): 51 to 57 s each on one shared H100.", "checks of the proposed structures with the learned potential PET-MAD and D3(BJ), 2 runs (148 atoms): 97 to 301 s each on 8 vCPUs (AMD EPYC, Intel Xeon).", "r²SCAN+rVV10 relaxation in our DFT code, with the learned potential PET-MAD choosing the steps, 11 runs (112 to 148 atoms): 40 to 755 s each on 16 vCPUs (AMD EPYC, Intel Xeon, Intel Xeon 6975P-C, Intel Xeon Platinum 8488C).", "r²SCAN+rVV10 single point in our DFT code, with a search for lower electronic states, 16 runs (112 to 148 atoms): 43 to 384 s each on 16 vCPUs (AMD EPYC, AMD EPYC 9755, Intel Xeon).", "r²SCAN+rVV10 relaxation of a molecule in our DFT code, with the learned potential PET-MAD choosing the steps (36 atoms): 151 s on 16 vCPUs (AMD EPYC).", "r²SCAN+rVV10 single point of a molecule in our DFT code, with a search for lower electronic states (36 atoms): 60 s on 16 vCPUs (AMD EPYC).", "r²SCAN+rVV10 search for saddles and their ends in our DFT code, with the learned potential PET-MAD choosing the steps, 3 runs (148 atoms): 2,449 to 3,463 s each on 16 vCPUs (AMD EPYC, Intel Xeon).", "search for the lowest product with the learned potential PET-MAD and D3(BJ) (148 atoms): 1,119 s on 16 vCPUs (AMD EPYC).", "r²SCAN+rVV10 relaxation of a molecule in our DFT code, with the learned potential PET-MAD choosing the steps, 2 runs (14 atoms): 56 to 64 s each on 8 vCPUs (AMD EPYC 9755).", "r²SCAN+rVV10 single point of a molecule in our DFT code, with a search for lower electronic states, 2 runs (14 atoms): 76 to 84 s each on 8 vCPUs (Intel Xeon).", "rev-vdW-DF2 single point in our DFT code, with a search for lower electronic states, 2 runs (112 to 134 atoms): 34 to 56 s each on 16 vCPUs (AMD EPYC).", "RPBE single point in our DFT code, with a search for lower electronic states, 2 runs (112 to 134 atoms): 29 to 33 s each on 16 vCPUs (AMD EPYC).", "HSE06-D3(BJ) single point in our DFT code, with a search for lower electronic states (134 atoms): 272 s on 16 vCPUs (AMD EPYC).", "ωB97M-V single point in our DFT code, with a search for lower electronic states (134 atoms): 912 s on 16 vCPUs (AMD EPYC).", "rev-vdW-DF2 single point of a molecule in our DFT code, with a search for lower electronic states (36 atoms): 38 s on 16 vCPUs (AMD EPYC).", "RPBE single point of a molecule in our DFT code, with a search for lower electronic states (36 atoms): 26 s on 16 vCPUs (AMD EPYC).", "HSE06-D3(BJ) single point of a molecule in our DFT code, with a search for lower electronic states (36 atoms): 12 s on one H200.", "ωB97M-V single point of a molecule in our DFT code, with a search for lower electronic states (36 atoms): 20 s on one H200.", "rev-vdW-DF2 single point of a molecule in our DFT code, with a search for lower electronic states (14 atoms): 39 s on 8 vCPUs (AMD EPYC 9755).", "RPBE single point of a molecule in our DFT code, with a search for lower electronic states (14 atoms): 14 s on 8 vCPUs (AMD EPYC 9755).", "HSE06-D3(BJ) single point of a molecule in our DFT code, with a search for lower electronic states (14 atoms): 39 s on 8 vCPUs (AMD EPYC 9755).", "ωB97M-V single point of a molecule in our DFT code, with a search for lower electronic states (14 atoms): 126 s on 8 vCPUs (AMD EPYC 9755).", "HSE06-D3(BJ) single point in our DFT code, with a search for lower electronic states (112 atoms): 18 s on one H200.", "ωB97M-V single point in our DFT code, with a search for lower electronic states (112 atoms): 29 s on one H200.", "rev-vdW-DF2 single points on 5 structures in our DFT code, with a search for lower electronic states (148 atoms): 465 s on 16 vCPUs (AMD EPYC 9755).", "RPBE single points on 5 structures in our DFT code, with a search for lower electronic states (148 atoms): 285 s on 16 vCPUs (Intel Xeon).", "HSE06-D3(BJ) single points on 5 structures in our DFT code, with a search for lower electronic states (148 atoms): 1,217 s on 16 vCPUs (AMD EPYC).", "ωB97M-V single points on 5 structures in our DFT code, with a search for lower electronic states (148 atoms): 7,441 s on 16 vCPUs (Intel Xeon).", "r²SCAN+rVV10 force constants by finite differences in our DFT code, 7 runs (36 to 148 atoms): 234 to 1,612 s each on 16 vCPUs (AMD EPYC, Intel Xeon).", "r²SCAN+rVV10 force constants by finite differences in our DFT code (14 atoms): 510 s on 8 vCPUs (AMD EPYC 9755)."]}